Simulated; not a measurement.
{"material": "amorphous Zr₀.₉Ba₀.₁O₁.₉ on 4H-SiC", "family": "amorphous insulators on GaN and silicon carbide", "design": {"channel": "4H-SiC", "host": "Zr", "guest": "Ba", "share": 0.1, "nitrogen": 0}, "what": "one cell of amorphous Zr₀.₉Ba₀.₁O₁.₉", "formula": "Ba3Zr31O65", "method": "Quenched from the melt with the learned potential PET-MAD, which also gave the vibrations, and relaxed with its cell in r²SCAN (our DFT code). The gap with vibrations is from one snapshot, so its difference from the gap at rest is noisy. A gap is at Γ. It passes over one filled level for every 20 anions, and up to as many empty ones that are spread over fewer than ten atoms. The optical permittivity is from r²SCAN in VASP.", "check_against_measurements": {"summary": "Barriers for holes were compared with 18 photoemission values from three groups, mostly of simple oxides on GaN. A change of insulator within one group's values was 0.63 eV off, against 1.03 eV for predicting no change, but among the metal oxides alone it was hardly better than predicting no change. Barriers for electrons failed the same check (1.6 eV off, no better than no change), and oxynitrides, the interface's own dipole and the other properties are unchecked.", "properties": {"barrier for holes": {"bar": "missed, with an error in a change of 0.63 eV, where 0.5 was allowed and predicting no change gives 1.03", "least_change_taken_as_resolved": "0.65 eV"}}, "failed": {"barrier for electrons": "an error in a change of 1.63 eV, against a bar of 0.50 and 1.60 for predicting no change"}}, "known_limit": "Against 12 measured cases on GaN and SiC, ten of this method's conduction edges were within about 0.8 eV, as often high as low. MgO's was about 3 eV too low, and that of an oxide of Al and Ti 1.5 eV too high. So a change in the barrier for electrons between insulators was no better than predicting none.", "caveats": ["By our own rule, a cell is partly crystallised if its cations' strongest Bragg peak is over half a perfect crystal's. Glassy ones have 0.15 to 0.4 of it, and some lie between.", "The hybrid's gaps of these glasses can miss those of real films by about 2 eV either way. Silica's is 9.9 eV against a measured 8.9 (Afanas'ev and Stesmans, 2000), and MgO's barriers on GaN are 2.3 eV for holes and 0.1 for electrons, against a measured 1.2 and 2.8 (Supardan and colleagues, 2019)."], "quench_ps": 13.8, "partly_crystallised": false, "density_g_cm3": 5.113, "optical_permittivity_zz": 4.215, "gap_ev": {"r2scan": 4.197, "hse06": 5.273, "dielectric_dependent_pbe0": 5.917, "dielectric_dependent_pbe0_with_vibrations": 5.671}, "cations": {"Ba": {"anions_around": 6.667, "median_bond_angstrom": 2.763}, "Zr": {"anions_around": 6.194, "median_bond_angstrom": 2.116}}, "largest_force_left_ev_angstrom": 0.06, "structure_from_learned_potential": {"lattice_angstrom": [[11.16, 0.0, 0.0], [0.0, 11.16, 0.0], [0.0, 0.0, 11.16]], "sites_fractional": [["O", 0.1393, 0.3564, 0.8614], ["Zr", 0.5369, 0.2526, 0.9281], ["Zr", 0.7517, 0.0002, 0.4235], ["O", 0.3012, 0.7823, 0.7954], ["O", 0.3506, 0.2705, 0.948], ["O", 0.936, 0.2789, 0.171], ["O", 0.96, 0.7286, 0.1818], ["Zr", 0.9986, 0.0085, 0.6615], ["O", 0.5817, 0.5719, 0.6943], ["O", 0.69, 0.2263, 0.7764], ["Zr", 0.4816, 0.8543, 0.5227], ["O", 0.3785, 0.9973, 0.4033], ["O", 0.502, 0.7869, 0.6998], ["O", 0.3518, 0.1288, 0.1808], ["O", 0.1373, 0.0109, 0.2721], ["Zr", 0.8353, 0.1435, 0.8778], ["O", 0.7056, 0.2215, 0.002], ["O", 0.1561, 0.1922, 0.0489], ["Zr", 0.6666, 0.8873, 0.9899], ["O", 0.8159, 0.823, 0.372], ["O", 0.8385, 0.4661, 0.7376], ["Zr", 0.212, 0.916, 0.4289], ["O", 0.0463, 0.1124, 0.8009], ["O", 0.0729, 0.3852, 0.5775], ["Zr", 0.2341, 0.4921, 0.3142], ["O", 0.2284, 0.3127, 0.2992], ["O", 0.0408, 0.5317, 0.3115], ["O", 0.6248, 0.119, 0.3146], ["Zr", 0.4284, 0.9276, 0.8161], ["O", 0.3232, 0.4897, 0.4651], ["Zr", 0.0349, 0.3381, 0.0244], ["Zr", 0.2171, 0.1852, 0.8473], ["O", 0.5384, 0.3438, 0.5849], ["O", 0.2789, 0.0135, 0.9133], ["O", 0.5589, 0.4123, 0.8651], ["O", 0.2166, 0.7112, 0.9992], ["O", 0.9103, 0.0299, 0.4987], ["Zr", 0.1928, 0.4313, 0.7051], ["O", 0.4861, 0.8329, 0.9671], ["O", 0.1186, 0.5888, 0.7496], ["O", 0.3775, 0.4661, 0.197], ["Zr", 0.4749, 0.0096, 0.2451], ["Zr", 0.0996, 0.6227, 0.1028], ["O", 0.551, 0.4344, 0.3688], ["O", 0.5634, 0.6807, 0.4681], ["Zr", 0.1228, 0.7396, 0.8311], ["Zr", 0.8279, 0.6579, 0.0448], ["O", 0.3148, 0.792, 0.5016], ["Zr", 0.4378, 0.64, 0.7971], ["Zr", 0.631, 0.0709, 0.6864], ["O", 0.4324, 0.5984, 0.9698], ["Zr", 0.3801, 0.7098, 0.0967], ["O", 0.6953, 0.1577, 0.5285], ["O", 0.9914, 0.6859, 0.9537], ["Zr", 0.9842, 0.9145, 0.2229], ["Zr", 0.6593, 0.723, 0.3082], ["O", 0.8254, 0.0395, 0.7268], ["O", 0.7916, 0.5902, 0.3253], ["O", 0.1716, 0.4472, 0.0998], ["O", 0.5253, 0.6514, 0.2051], ["Zr", 0.5621, 0.4566, 0.1879], ["Zr", 0.9456, 0.6821, 0.3768], ["O", 0.7401, 0.7333, 0.9131], ["Zr", 0.6683, 0.4085, 0.724], ["O", 0.2411, 0.6585, 0.2213], ["Ba", 0.3606, 0.21, 0.5013], ["O", 0.7079, 0.324, 0.2436], ["Zr", 0.2223, 0.0145, 0.0927], ["Zr", 0.3155, 0.3048, 0.1247], ["O", 0.8664, 0.3543, 0.4124], ["Ba", 0.0381, 0.2026, 0.3813], ["Zr", 0.7303, 0.1415, 0.1576], ["Zr", 0.6807, 0.3136, 0.4348], ["O", 0.9469, 0.5017, 0.0813], ["O", 0.6324, 0.9428, 0.82], ["O", 0.1529, 0.0292, 0.5496], ["O", 0.8096, 0.0171, 0.0094], ["Zr", 0.909, 0.4623, 0.5758], ["O", 0.7225, 0.5193, 0.1136], ["O", 0.0209, 0.8461, 0.7228], ["Zr", 0.4899, 0.5182, 0.5332], ["O", 0.3538, 0.8926, 0.16], ["O", 0.2678, 0.2574, 0.6949], ["O", 0.7229, 0.4524, 0.5441], ["O", 0.3562, 0.5224, 0.6907], ["Ba", 0.7598, 0.7472, 0.687], ["O", 0.6667, 0.9245, 0.5639], ["O", 0.8553, 0.0432, 0.2568], ["O", 0.4873, 0.1126, 0.8229], ["O", 0.0631, 0.8205, 0.3729], ["O", 0.9301, 0.634, 0.547], ["O", 0.5955, 0.0199, 0.1062], ["O", 0.7287, 0.7852, 0.1389], ["Zr", 0.8582, 0.4329, 0.2319], ["O", 0.5069, 0.3029, 0.1099], ["O", 0.9145, 0.293, 0.9084], ["O", 0.4582, 0.0037, 0.634], ["O", 0.0666, 0.9284, 0.0692], ["O", 0.5783, 0.8844, 0.3466]]}, "structure_after_r2scan": {"lattice_angstrom": [[11.048, -0.024, -0.07], [-0.024, 11.052, 0.01], [-0.07, 0.01, 11.383]], "sites_fractional": [["O", 0.134, 0.3552, 0.8602], ["Zr", 0.5243, 0.2636, 0.9256], ["Zr", 0.7553, 0.0022, 0.4202], ["O", 0.3078, 0.7802, 0.7978], ["O", 0.3446, 0.3042, 0.9534], ["O", 0.9204, 0.2717, 0.1598], ["O", 0.9581, 0.7193, 0.1804], ["Zr", 0.0073, 0.0097, 0.6592], ["O", 0.5872, 0.5729, 0.6865], ["O", 0.6667, 0.2217, 0.7757], ["Zr", 0.4872, 0.855, 0.5281], ["O", 0.3854, 0.9969, 0.4087], ["O", 0.5123, 0.7926, 0.7084], ["O", 0.353, 0.1292, 0.1798], ["O", 0.1354, 0.007, 0.272], ["Zr", 0.8062, 0.1329, 0.8843], ["O", 0.6898, 0.218, 0.0027], ["O", 0.1588, 0.189, 0.0459], ["Zr", 0.664, 0.8918, 0.9998], ["O", 0.8223, 0.8227, 0.3671], ["O", 0.8399, 0.4492, 0.73], ["Zr", 0.2166, 0.9098, 0.4228], ["O", 0.0894, 0.1091, 0.7743], ["O", 0.0769, 0.379, 0.5777], ["Zr", 0.231, 0.4927, 0.3128], ["O", 0.2292, 0.3122, 0.3015], ["O", 0.0334, 0.521, 0.3079], ["O", 0.632, 0.1286, 0.318], ["Zr", 0.4259, 0.932, 0.8249], ["O", 0.319, 0.4966, 0.4624], ["Zr", 0.0343, 0.3307, 0.0128], ["Zr", 0.2409, 0.1831, 0.8511], ["O", 0.5326, 0.346, 0.5779], ["O", 0.2687, 0.9959, 0.9246], ["O", 0.5576, 0.4207, 0.8562], ["O", 0.2193, 0.7071, 0.9978], ["O", 0.9109, 0.0358, 0.5002], ["Zr", 0.1915, 0.4316, 0.7089], ["O", 0.4847, 0.8416, 0.9739], ["O", 0.1172, 0.5925, 0.7521], ["O", 0.3753, 0.4701, 0.1996], ["Zr", 0.475, 0.0123, 0.2491], ["Zr", 0.0988, 0.6188, 0.097], ["O", 0.5487, 0.4392, 0.3674], ["O", 0.5645, 0.6849, 0.4675], ["Zr", 0.1264, 0.7429, 0.8331], ["Zr", 0.8264, 0.6597, 0.042], ["O", 0.3218, 0.7895, 0.5048], ["Zr", 0.4483, 0.6374, 0.797], ["Zr", 0.6424, 0.0637, 0.6748], ["O", 0.4428, 0.6052, 0.9705], ["Zr", 0.3805, 0.7111, 0.0954], ["O", 0.6956, 0.1589, 0.5289], ["O", 0.9906, 0.6871, 0.9522], ["Zr", 0.9807, 0.9081, 0.2241], ["Zr", 0.6596, 0.7262, 0.3099], ["O", 0.8322, 0.0406, 0.7303], ["O", 0.7871, 0.5869, 0.3223], ["O", 0.167, 0.4411, 0.1022], ["O", 0.525, 0.6562, 0.2068], ["Zr", 0.5615, 0.4616, 0.1888], ["Zr", 0.9452, 0.6751, 0.3752], ["O", 0.7372, 0.7429, 0.9139], ["Zr", 0.6635, 0.4033, 0.7138], ["O", 0.2356, 0.6585, 0.2176], ["Ba", 0.3503, 0.2092, 0.5087], ["O", 0.7041, 0.331, 0.2413], ["Zr", 0.2186, 0.0104, 0.0944], ["Zr", 0.3142, 0.3075, 0.1283], ["O", 0.8643, 0.3478, 0.4074], ["Ba", 0.0383, 0.1984, 0.375], ["Zr", 0.736, 0.1505, 0.1616], ["Zr", 0.6769, 0.3135, 0.4273], ["O", 0.9449, 0.4956, 0.0708], ["O", 0.6273, 0.9812, 0.8422], ["O", 0.1564, 0.0234, 0.5375], ["O", 0.8111, 0.0175, 0.0221], ["Zr", 0.9089, 0.4509, 0.5702], ["O", 0.7224, 0.5211, 0.1099], ["O", 0.0202, 0.8451, 0.7234], ["Zr", 0.4869, 0.5221, 0.5297], ["O", 0.355, 0.891, 0.1683], ["O", 0.2832, 0.2707, 0.703], ["O", 0.7222, 0.4498, 0.5398], ["O", 0.3565, 0.5287, 0.6892], ["Ba", 0.7755, 0.7397, 0.6915], ["O", 0.6791, 0.9185, 0.5652], ["O", 0.8568, 0.0439, 0.2615], ["O", 0.4319, 0.1243, 0.8409], ["O", 0.0667, 0.8115, 0.3692], ["O", 0.931, 0.625, 0.5414], ["O", 0.6004, 0.0189, 0.1212], ["O", 0.7292, 0.7856, 0.1402], ["Zr", 0.861, 0.433, 0.2248], ["O", 0.5054, 0.3093, 0.1077], ["O", 0.9154, 0.2634, 0.9032], ["O", 0.4677, 0.0086, 0.6413], ["O", 0.062, 0.9207, 0.0742], ["O", 0.586, 0.8906, 0.3526]]}, "run_times": ["r²SCAN and HSE06 on the channel's crystal in our DFT code (8 atoms): 8 s on 16 vCPUs (Intel Xeon).", "melt, quench and vibrations of the glass with PET-MAD, 6 runs (99 atoms): 1,685 to 2,262 s each on 4 vCPUs (AMD EPYC, Intel Xeon).", "r²SCAN relaxation of the glass in our DFT code, 6 runs (99 atoms): 126 to 374 s each on 16 vCPUs (AMD EPYC).", "levels of the glass in our DFT code, once with HSE06 and twice with dielectric-dependent PBE0, 6 runs (99 atoms): 277 to 723 s each on 16 vCPUs (AMD EPYC, Intel Xeon).", "melt and quench of the insulator on the channel with PET-MAD, 10 runs (270 atoms): 706 to 1,478 s each on 16 vCPUs (AMD EPYC, Intel Xeon).", "r²SCAN relaxation of the stack in our DFT code, 10 runs (366 atoms): 231 to 493 s each on 16 vCPUs (AMD EPYC, Intel Xeon)."]}